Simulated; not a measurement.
{"step": "Ru(tmm)(CO)3* → Ru(CH2C(CH)CH2)(CO)3* + H*", "covered_by": "O*, 15 in the cell, or 8.9 a nm²", "abbreviations": {"tmm": "trimethylenemethane, C4H6"}, "face": "Ru(10-15)", "about": "Part of a network of reactions for the thermal atomic layer deposition of Ru on itself. The slab was cut from the crystal at rev-vdW-DF2's lattice (a = 2.711, c = 4.276 Å), and is 7.2 Å thick, with its lowest 50% of atoms held. It has narrow (0001) terraces, between steps of both close-packed sorts. In rev-vdW-DF2's tests of this slab with Cl, CO and an adatom, a finer k-mesh than the energies' moved an energy of adsorption by up to 0.01 eV (0.6%), a wider cell (where the site was the same) by 0.01 eV (0.6%), and more held layers by 0.13 eV (7.0%), where the percentages are of those energies' mean size.", "method": "Plane-wave PAW DFT in our DFT code. rev-vdW-DF2 made the structures and vibrations, from starts that learned potentials proposed, and r²SCAN+rVV10, optB88-vdW and RPBE are single points on those structures. optB88-vdW is close kin to rev-vdW-DF2, so their agreement shows little. RPBE has no dispersion, so it binds large fragments too weakly, to the slab and to each other. A star marks what is adsorbed. Energies are electronic, with no zero-point energy unless they say so. PET-MAD ran with D3 dispersion. The slab is Ru100, with its lowest 50 atoms held, in a cell of 1.69 nm² by 25 Å, with a dipole correction. Its k-mesh is 2×2 shifted for structures and 2×2 shifted for energies, which are extrapolated from a Gaussian smearing of 0.2 eV. Each energy had a search for lower electronic states. rev-vdW-DF2's also tested for a magnet, and the other methods have spin only where it found one. In a bond or a structure the slab's atoms are marked (s) and the layer's (l), and z is from the slab's highest atom under the layer alone. Atoms count as bonded within 1.22 times the sum of their covalent radii plus 0.1 Å, and hollows of different stacking aren't told apart. Wavenumbers are with the slab held still, so by the reduced mass the stretch of a bond to one of its atoms is too low, by up to about half where that atom is much the lighter. The layer is held still too, so the stretch of a heavy atom's bond to one of its light atoms can be several times too low. The layer's copies are spectators, and whatever the equation names is added to them. Every structure has that same count, which stay whole on the slab but are arranged anew, and its energy is taken against the layer alone, as its own search arranged it, which needn't be the lowest way. What is added can squeeze the spectators into the rest of a small cell, which can cost more than on a wide face at this coverage. Only a metal atom that is added, bare or in a complex, may bond to spectators, and not if one of its ligands is their like. Any other bond to one counts as another species, and so as another step. Whether such a layer would form, or last at a process's temperature, isn't tested here. Each reactant and product is at its lowest found, in a cell of its own with the whole layer. But Ru(tmm)(CO)3* was sought by landing the free molecule, so a lower form may lie behind a barrier. A path may pass through such a form, and the values still count from the given one.", "the_layer_alone_in_rev-vdW-DF2": {"copies_by_their_bonds": {"O to 3 Ru": 12, "O to 2 Ru": 3}}, "search": "The learned potential PET-MAD began 18 scans and 40 guesses with the bonds half made, tried tops in 112 further arrangements of the spectators, and refined the lowest. DFT tried 3 of its lowest paths, and a lower one may exist. Moves between sites, of the spectators too, are taken to be faster than the step.", "known_errors": ["Against 15 barriers of small molecules on Ru, Rh, Ir and NiAl, derived from measurements (three are those of functionals that match molecular beams, one of them RPBE), the mean absolute error was 0.41 eV (46% of the mean size) in rev-vdW-DF2, 0.50 (55%) in r²SCAN+rVV10, 0.35 (39%) in optB88-vdW and 0.16 (18%) in RPBE. On average rev-vdW-DF2 put the 7 from the gas 0.56 eV (77%) too low, the 5 splittings on the surface 0.29 eV (31%) too low and the 3 recombinations 0.28 eV (22%) too high. In rev-vdW-DF2, 29 differences between them of over 0.2 eV (0.87 on average) were 58% off, and 86% had the right sign. So rev-vdW-DF2 missed our pass mark (0.2 eV and 25%, with differences under 50% off and 85% right in sign). RPBE met it. Trends between faces are barely tested. No measured case had a halogen, a precursor or a large ligand, or was on Mo or a silicide.", "In all 26 whole reactions that were checked against tabulated enthalpies (of metal halides, carbonyls and RuO₄), all four methods put the way from the gaseous precursor to the film too far uphill, by a mean 1.6 to 1.9 eV a molecule (47% to 57% of the mean size). Their spread doesn't show this error, and how it's shared among the steps is unknown.", "That check is of clean faces. Among spectators only two values were checked, water's binding among O on Ru and CO's barrier to burning among O on Rh (with 0.44 of a layer, against the measured 0.5), and the mean absolute error was 0.18 eV (20% of the mean size) in rev-vdW-DF2, 0.33 (37%) in r²SCAN+rVV10, 0.18 (21%) in optB88-vdW and 0.27 (30%) in RPBE. These are too few for a pass.", "A lower arrangement may exist. A fragment that is no step's reactant has seldom had such a start.", "Of 161 random states and tops on covered faces, a search twice as long from another seed found one lower by over 0.1 eV for 29 (18%), by 1.12 eV at most, and only a higher one for 25. It found one for 1 of the 2 that had none.", "In 14 random cases with no spin in the narrower cells, VASP's r²SCAN+rVV10 gave the saddles' heights over their two ends within 0.008 eV of this program's on average (1.0% of their mean size), and 0.04 eV at worst."], "outcome": "The top is a saddle that was converged on DFT's forces, with a negative curvature along its mode. DFT relaxations from its two sides gave the structures before and after it. Those could stop at 0.05 eV/Å, so either may be a shelf and no true minimum.", "top_above_the_reactants_eV": {"covered": {"rev-vdW-DF2": 1.3, "r²SCAN+rVV10": 1.34, "optB88-vdW": 1.38, "RPBE": 1.36, "range": "0.08 eV, 6% of their mean size (0.08 eV without RPBE)"}, "clean": {"r²SCAN+rVV10": 0.73, "optB88-vdW": 0.83, "RPBE": 0.84}}, "top_above_the_free_molecule_eV": {"covered": {"r²SCAN+rVV10": -2.07, "optB88-vdW": -1.33, "RPBE": 1.28, "signs": "differ, but only by RPBE's"}, "clean": {"rev-vdW-DF2": -4.06, "r²SCAN+rVV10": -4.7, "optB88-vdW": -3.76, "RPBE": -1.39}}, "rise_of_the_top_from_the_clean_face_eV": {"r²SCAN+rVV10": 2.63, "optB88-vdW": 2.43, "RPBE": 2.67, "signs": "agree"}, "entrance": "PET-MAD pressed the molecule through the layer onto the slab and lifted it off in several ways, and DFT relaxed only the highest point of the lowest one or two, with the height of its centre held and springs that keep its bonds from stretching far, which can raise it. A point whose layer then moved by over 0.8 Å is passed over, so the easiest way in may be lower. It lay 3.6 Å from the slab, and at -0.38 eV against the free molecule in rev-vdW-DF2. So no clear barrier over the gas was seen, but the potential may hide one further in.", "rates": {"about": "By transition-state theory, at kT/h over the highest in free energy of the top and the two sides, with no tunnelling, diffusion or count of equivalent paths. Where two fragments meet, a constant is per site, and is to be multiplied by both coverages. The adsorbate's atoms vibrate harmonically on a rigid slab, with imaginary modes and those under 50 cm⁻¹ raised to that, which understates the entropy of what is loosely bound. They leave out the layer's own vibrations and the entropy of its arrangements. The products apart have no energy here, so no rise to them is counted.", "°C": [200, 300, 400], "forward": {"rev-vdW-DF2_zero_point_change_to_the_top_eV": -0.15, "rev-vdW-DF2_prefactor_over_the_top_at_300_°C_per_s": "8.1e+12", "log10_rate_constant_per_s": {"rev-vdW-DF2": [0.6, 2.8, 4.4], "r²SCAN+rVV10": [0.2, 2.5, 4.1], "optB88-vdW": [-0.3, 2.1, 3.7], "RPBE": [0.0, 2.3, 3.9], "range": [0.9, 0.7, 0.7], "range_without_RPBE": [0.9, 0.7, 0.7]}}, "from_the_gas": {"about": "Of an ideal gas that is trapped at every collision, and then either leaves or takes this step, on 15 sites a nm². It assumes a free way to where the path begins, which may be a ready hole in the layer, so the real chance may be orders of magnitude lower.", "collisions_per_site_and_s_at_10_Pa": [5200.0, 4700.0, 4400.0], "log10_chance_per_collision_if_the_way_in_is_free": {"rev-vdW-DF2": [0.0, 0.0, 0.0], "r²SCAN+rVV10": [0.0, 0.0, 0.0], "optB88-vdW": [0.0, 0.0, 0.0], "RPBE": [-19.2, -16.9, -15.3], "range": [19.2, 16.9, 15.3], "range_without_RPBE": [0.0, 0.0, 0.0]}}}, "in_rev-vdW-DF2": {"apart": {"Ru(tmm)(CO)3*": "Ru to 5 Ru; C to 1 Ru (×4); C to 2 Ru; O to 1 Ru"}, "along_the_path": {"before": {"eV_against_the_top_on_the_structures_mesh": -1.3, "parting_C9–H10_Å": 1.1, "bonded": "Ru to 5 Ru; C to 1 Ru (×4); C to 2 Ru; O to 1 Ru"}, "top": {"eV_against_the_top_on_the_structures_mesh": 0.0, "parting_C9–H10_Å": 1.23, "bonded": "Ru to 5 Ru; C to 1 Ru (×3); C to 2 Ru (×2); O to 1 Ru"}, "after": {"eV_against_the_top_on_the_structures_mesh": -0.93, "parting_C9–H10_Å": 2.95, "bonded": "Ru to 5 Ru; C to 1 Ru (×3); C to 2 Ru (×2); H to 2 Ru; O to 1 Ru"}}, "at_the_top": {"bonds_to_the_slab_Å": {"Ru1–Ru(s)": [2.79, 2.8, 2.84, 2.88, 2.89], "C5–Ru(s)": [2.3], "C6–Ru(s)": [2.27], "C9–Ru(s)": [2.06, 2.36], "C14–Ru(s)": [2.08, 2.25], "O15–Ru(s)": [2.17], "C16–Ru(s)": [2.05]}, "own_bonds_Å": {"Ru1–C2": 2.26, "C2–C5": 1.46, "C5–C6": 1.41, "C5–C9": 1.48, "C9–H10": 1.23, "Ru1–C12": 1.91, "C12–O13": 1.15, "Ru1–C14": 1.97, "C14–O15": 1.23, "Ru1–C16": 2.09, "C16–O17": 1.17}, "bader_charge_e": -0.61, "bader_charges_e": {"Ru1": 0.5, "C2": -0.13, "C5": -0.06, "C6": -0.12, "C9": -0.32, "C12": 0.97, "O13": -1.07, "C14": 0.52, "O15": -1.05, "C16": 0.8, "O17": -1.06}, "work_function_eV": {"the_layer_alone": 5.91, "with_it": 5.89}, "wavenumbers_cm-1": "498i 49 73 98 104 133 144 150 181 182 222 239 268 316 330 349 362 376 398 412 421 447 454 471 481 559 578 599 743 793 836 884 912 955 1013 1039 1076 1193 1262 1346 1443 1456 1503 1607 1835 2016 2921 3015 3039 3095 3128", "to_the_nearest_spectators_Å": ["C16–O(l) 2.62", "O13–O(l) 2.81", "H11–O(l) 2.91"], "structure_Å": "Ru1 0.00 0.00 0.92; C2 0.07 1.37 2.72; H3 -0.96 1.53 3.07; H4 0.70 0.93 3.49; C5 0.60 2.53 2.03; C6 1.98 2.83 1.92; H7 2.70 2.19 2.42; H8 2.28 3.87 1.79; C9 -0.37 3.27 1.20; H10 -0.72 2.43 0.37; H11 -1.38 3.39 1.63; C12 -1.25 -0.68 2.20; O13 -1.88 -1.08 3.07; C14 0.26 -1.87 0.39; O15 0.28 -2.95 0.99; C16 1.86 -0.49 1.73; O17 2.23 -0.86 2.78; Ru(s) -0.62 1.15 -1.66; Ru(s) 0.72 -1.23 -1.53; Ru(s) -1.89 -1.06 -0.86; Ru(s) 1.27 2.24 -0.15; Ru(s) 2.68 -0.13 -0.12; Ru(s) 0.18 4.65 -0.23; Ru(s) -0.59 -3.48 -0.93; O(l) 4.30 -0.76 0.82; O(l) -3.81 -2.17 1.34; O(l) -3.89 2.32 0.60"}}, "doubts": ["Some of these results are doubtful; see the notes after them."], "notes_on_the_results": {"doubts": ["In rev-vdW-DF2 1 of 7 starts of Ru(tmm)(CO)3* didn't stay as they were. The lowest of those became Ru(tmm)(CO)2* + CO*, 0.33 eV above the given state, which may be short-lived.", "On PET-MAD 10 of 64 starts of Ru(tmm)(CO)3* on the clean face broke up, so it may split as it lands. Its state is only the lowest that stayed whole."]}, "run_times": ["a search for a fragment's layers with the learned potential PET-MAD (140 atoms): 4,876 s on 16 vCPUs (AMD EPYC).", "anneals by molecular dynamics, and relaxations with a learned potential, and not DFT (115 atoms): 141 s on one shared H100.", "relaxations with a learned potential, and not DFT (115 atoms): 2 s on one shared H100.", "rev-vdW-DF2 relaxation of a slab in our DFT code, 5 runs (115 atoms): 127 to 586 s each on 16 vCPUs (AMD EPYC, Intel Xeon).", "rev-vdW-DF2 single point on a slab in our DFT code, with a search for lower electronic states, 4 runs (115 to 132 atoms): 98 to 1,432 s each on 16 vCPUs (AMD EPYC, Intel Xeon).", "a search for a fragment's poses with the learned potential PET-MAD (117 atoms): 899 s on 16 vCPUs (AMD EPYC).", "a search for a step's saddles with the learned potential PET-MAD, 2 runs (117 to 132 atoms): 1,086 to 2,523 s each on 16 vCPUs (AMD EPYC, Intel Xeon).", "a search for a fragment's poses among spectators with the learned potential PET-MAD (132 atoms): 1,452 s on 16 vCPUs (AMD EPYC).", "rev-vdW-DF2 search for a saddle and its ends in our DFT code, with the learned potential PET-MAD choosing the steps (132 atoms): 8,480 s on 16 vCPUs (Intel Xeon).", "r²SCAN+rVV10 single point on a slab in our DFT code, with a search for lower electronic states, 2 runs (115 to 132 atoms): 470 to 477 s each on 16 vCPUs (AMD EPYC, Intel Xeon).", "optB88-vdW single point on a slab in our DFT code, with a search for lower electronic states, 2 runs (115 to 132 atoms): 102 to 388 s each on 16 vCPUs (AMD EPYC, Intel Xeon).", "RPBE single point on a slab in our DFT code, with a search for lower electronic states, 2 runs (115 to 132 atoms): 58 to 72 s each on 16 vCPUs (AMD EPYC).", "rev-vdW-DF2 force constants of an adsorbate by finite differences in our DFT code, 3 runs (132 atoms): 2,049 to 4,506 s each on 16 vCPUs (Intel Xeon)."]}